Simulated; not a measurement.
{"formula": "Li4ZnH6", "space_group": "Cc", "property": "band gap", "method": {"name": "HSE06, without phonons or spin–orbit coupling, but for the values that name the coupling", "program": "dft", "known_error": "In our tests on crystals other than halides to which it gave 4 to 6 eV, HSE06 missed 14 measured band gaps by 0.4 eV on average, nearly always too narrow, and 28 edges of absorption by as much, either way."}, "notes": ["HSE06's band edges were sought on its k-mesh, at points where the ground state's bands lie at or near their edges, and where its own levels pointed to a narrower gap. So a place that symmetry doesn't fix is usually taken from those bands, and is only rough.", "Coordinates of k are in the reciprocal axes of the conventional cell."], "values": {"band_gap_eV": 5.18, "gap_type": "indirect", "valence_top_at": "near k = (0, 0.67, 0)", "conduction_bottom_at": "near k = (0.1, 0.1, −0.15)", "least_direct_gap_eV": 5.33, "least_direct_gap_at": "near k = (0.44, 0.13, −0.22)", "band_gap_with_spin_orbit_eV": 5.17}, "structure": {"cell": {"a": 9.389, "b": 5.344, "c": 9.477, "beta": 111.46}, "sites": [["Li", "4a", 0, 0.0879, 0], ["Li", "4a", 0.1371, 0.296, 0.3488], ["Li", "4a", 0.318, 0.3775, 0.685], ["Li", "4a", 0.3512, 0.1041, 0.9899], ["Zn", "4a", 0.0719, 0.2234, 0.7508], ["H", "4a", 0.124, 0.4763, 0.6856], ["H", "4a", 0.1392, 0.2541, 0.9335], ["H", "4a", 0.1474, 0.0215, 0.2049], ["H", "4a", 0.3266, 0.2428, 0.5055], ["H", "4a", 0.3881, 0.29, 0.175], ["H", "4a", 0.4525, 0.288, 0.8812]], "relaxed_in": "r²SCAN", "starting_structure": "a calculated one from the Alexandria database"}, "ground_state": {"method": "r²SCAN", "program": "dft", "energy_above_hull_meV_per_atom": 29, "band_gap_eV": 4.63, "magnetic_order": "none"}, "notes_on_the_results": {"notes": ["The gap with spin–orbit coupling is HSE06's, less the 0.01 eV that the coupling takes from the gap in r²SCAN on this structure."]}, "run_times": {"this_property": ["HSE06 single point with band energies (22 atoms, 24 k-points, bands at 7 k-points): 17 s on 16 vCPUs (Intel Xeon).", "r²SCAN+SOC single point with band energies (22 atoms, 50 k-points, with a search for the band edges over many further k-points): 46 s on 16 vCPUs (Intel Xeon).", "Together these used 17 vCPU-minutes.", "Of these, the runs added for a study of the band edges with spin–orbit coupling (methods run: r²SCAN+SOC) used 12 vCPU-minutes.", "A calculation may also rest on runs that weren't added for it."]}}